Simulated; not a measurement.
{"material": "amorphous In₁₁Se₈₉", "nominal_atomic_percent": {"In": 11.0, "Se": 89.0}, "how_its_cells_were_made": "A learned potential (a NEP) cooled 6 melts of about 100 atoms (starting temperature 1200 K) at 0.7 K/ps, under 0.3 GPa, and another, PET-MAD, annealed them. VASP, in r²SCAN+rVV10 without spin, then relaxed each glass's atoms and volume at 0 K. The melts were cooled under a load, which was chosen to bring six trial glasses near their measured densities. So fast a quench leaves more disorder than a real glass has, and the composition may really crystallise or unmix.", "cells": 6, "density": {"method": "The volume that VASP's r²SCAN+rVV10 gave after the learned potential's quench.", "known_error": "It was about 4% under the measured density in 32 chalcogenide glasses and films.", "g_per_cm3": 4.55}, "thermal_conductivity": {"method": "Calculated by the harmonic theory of Allen and Feldman, in r²SCAN+rVV10 without spin, by our plane-wave PAW DFT code. That relaxed each cell's atoms again at its volume, to 0.003 eV/Å, and found its force constants by perturbation theory, at 300 eV and Γ. They were interpolated to 4×4×4 wavevectors, with the long-ranged forces of the Born charges. Those forces are left out in cells 1, 2, 4, 5 and 6, where the filled and empty levels at that k-point, which may be a defect's, lie within 0.5 eV, and the levels there are smeared by 0.05 eV. A mode's diffusivity sums its couplings to the others by the heat flux, and we gave that sum's delta function a Gaussian's standard deviation of 0.33 to 0.35 meV, which is four spacings of the lower half of the modes. The modes have Bose–Einstein statistics, and the structure is frozen at every temperature. Anharmonicity, the long free paths of sound waves, any electrons' heat and a film's interfaces are left out.", "known_error": "It usually reads low, and it failed its check on changes. For about 35 chalcogenide glasses and films at room temperature, it gave a median of about 0.75 of the measured value, and 0.6 to 1.15 for eight in ten. Most bulk selenides read about 0.7, as did Ge₂Sb₂Te₅, the best-measured film, while one laboratory's films and two Te-rich glasses mostly read high. It followed the changes among bulk Ge–Ga–Se glasses, but among like tellurides it did worse than assuming none. Other temperatures are unchecked, and many such glasses soften or crystallise below 600 K.", "numerical_tests": "In tests on about ten chalcogenide cells, another k-point moved the value at 300 K by up to 4%, and the recommended 500 eV by about 1% at most. Leaving out the Born charges' forces lowered it by 2 to 6%. VASP's force constants, with our own sum, gave 7% more in one cell. Twice the atoms moved GeSe₂'s by −1 ± 3%.", "cautions": ["Some of these results are doubtful; see the notes after them."], "at_300_k_w_per_m_k": 0.14, "its_standard_error_over_the_cells": 0.005, "by_cell_at_300_k_w_per_m_k": {"1": 0.145, "2": 0.159, "3": 0.134, "4": 0.141, "5": 0.125, "6": 0.138}, "thermal_diffusivity_at_300_k_mm2_per_s": 0.107, "by_temperature_w_per_m_k": {"100 K": 0.13, "150 K": 0.136, "200 K": 0.138, "250 K": 0.14, "300 K": 0.14, "400 K": 0.141, "500 K": 0.141, "600 K": 0.141}, "notes_on_the_results": {"cautions": ["In cells 1, 3 and 4, some interpolated modes away from Γ are imaginary, and are left out."]}}, "minimum_thermal_conductivity": {"method": "Cahill and Pohl's formula, for comparison, with the speeds of sound from Voigt's averages of VASP's r²SCAN+rVV10 elastic constants. For those a learned potential proposed how the ions follow a strain.", "known_error": "It reads high. For about 35 chalcogenides, the value at 300 K was a median 1.3 times the measured one, and 1.1 to 2.1 for eight in ten. Such cells' Young's moduli average about 14% under the measured ones, so the speeds are probably a little low.", "longitudinal_and_transverse_speeds_km_per_s": [2.14, 1.15], "at_300_k_w_per_m_k": 0.25, "at_high_temperature_w_per_m_k": 0.25}, "thermodynamics": {"method": "Our harmonic sums over the same r²SCAN+rVV10 modes of our DFT code, at constant volume.", "known_error": "They weren't checked against measurements. They leave out anharmonicity, expansion, the glass transition and the configurational entropy.", "heat_capacity_j_per_g_k": {"100 K": 0.222, "150 K": 0.258, "200 K": 0.274, "250 K": 0.283, "300 K": 0.288, "400 K": 0.294, "500 K": 0.296, "600 K": 0.297}, "vibrational_entropy_at_300_k_j_per_k_and_mole_of_atoms": 44.5, "zero_point_energy_mev_per_atom": 23.6}, "vibrations": {"method": "Our sums over the same harmonic r²SCAN+rVV10 modes and Allen–Feldman diffusivities of our DFT code, with the cells pooled. A participation ratio is 1 where all atoms share a mode's energy equally.", "known_error": "They weren't checked against measurements. In four cells of various glasses, VASP's wavenumbers agreed within about 5 cm⁻¹ (root mean square). So small a cell describes the lowest band poorly, and overstates a localised mode's participation ratio.", "columns": ["per cent of the modes", "their mean diffusivity in mm²/s", "per cent of the conductivity at 300 K", "their mean participation ratio at Γ", "per cent of the infrared intensity at Γ, by the Born charges of cell 3"], "by_wavenumber_per_cm": {"0 to 20": [3.5, 0.402, 13.8, 0.39, 0.5], "20 to 40": [11.1, 0.25, 27.2, 0.49, 2.3], "40 to 60": [13.0, 0.18, 22.7, 0.47, 3.4], "60 to 80": [11.2, 0.133, 14.5, 0.44, 3.9], "80 to 100": [9.1, 0.1, 8.8, 0.38, 6.2], "100 to 120": [7.7, 0.065, 4.8, 0.3, 5.3], "120 to 140": [6.3, 0.042, 2.5, 0.2, 5.0], "140 to 160": [3.5, 0.022, 0.7, 0.13, 7.3], "160 to 180": [3.6, 0.026, 0.9, 0.11, 15.6], "180 to 200": [4.0, 0.022, 0.8, 0.11, 13.6], "200 to 220": [6.0, 0.017, 0.9, 0.12, 16.1], "220 to 240": [5.7, 0.018, 0.9, 0.12, 10.0], "240 to 260": [7.4, 0.016, 1.0, 0.13, 7.2], "260 to 280": [6.9, 0.009, 0.5, 0.08, 3.2], "280 to 300": [0.7, 0.002, 0.0, 0.04, 0.4], "300 to 320": [0.1, 0.0, 0.0, 0.02, 0.0]}}, "run_times": ["r²SCAN+rVV10 relaxation, perturbation theory and Allen–Feldman sums in our DFT code, 5 runs (97 to 104 atoms): 1,019 to 1,632 s each on 16 vCPUs (AMD EPYC).", "r²SCAN+rVV10 relaxation, perturbation theory with a field and Allen–Feldman sums in our DFT code (103 atoms): 1,273 s on 16 vCPUs (AMD EPYC)."]}